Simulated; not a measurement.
{"formula": "TlBa2PaO6", "space_group": "C2/m", "property": "spin–orbit splittings at the band edges", "method": {"name": "r²SCAN with spin–orbit coupling", "program": "dft", "known_error": "In our tests on 11 semiconductors with no atom heavier than tellurium, r²SCAN's split-off energies were typically 5% under the measured ones (in Carrier and Wei, arXiv:cond-mat/0403409), while its gaps are usually too narrow, and its spin splittings have had only one test against measurement (Sakano et al., arXiv:1205.3005)."}, "notes": ["The bands, and so the gap, were made self-consistent with spin–orbit coupling, with no atom moved.", "The crystal has an inversion, which with time reversal keeps every level twofold, so no band's spins are split.", "Coordinates of k are in the reciprocal axes of the conventional cell.", "The remaining notes are on the crystal's structure and ground state.", "Few compounds of Pa have been made, so a missing competing phase is likelier than usual.", "Where empty 5f levels set the gap, that in r²SCAN can be far narrower than a hybrid functional's, and we haven't tested it against measurement.", "With spin–orbit coupling a gap in r²SCAN is usually too narrow, so it needn't be nearer the real one than the gap without."], "values": {"r²SCAN_gap_without_the_coupling_eV": 2.94, "r²SCAN_gap_with_the_coupling_eV": 2.71, "valence_top_at": "zone-boundary point k = (0.5, 0.5, 0)", "conduction_bottom_at": "near k = (1, 0.03, 0)", "valence_spin_splitting_meV": 0, "valence_spin_splitting_coefficient_α_eV_Å": 0, "conduction_spin_splitting_meV": 0, "conduction_spin_splitting_coefficient_α_eV_Å": 0}, "structure": {"cell": {"a": 10.681, "b": 6.156, "c": 6.221, "beta": 125.5}, "sites": [["Tl", "2a", 0, 0, 0], ["Ba", "4i", 0.251, 0, 0.7583], ["Pa", "2d", 0, 0.5, 0.5], ["O", "4i", 0.2567, 0, 0.331], ["O", "8j", 0.0407, 0.2554, 0.7845]], "relaxed_in": "r²SCAN", "starting_structure": "a calculated one from the Alexandria database"}, "ground_state": {"method": "r²SCAN", "program": "dft", "energy_above_hull_meV_per_atom": 0, "magnetic_order": "none"}, "notes_on_the_results": {"notes": ["Without the coupling, neither edge is a threefold level that lies clear of the other bands, so no split-off energy is given."]}, "run_times": {"this_property": ["r²SCAN+SOC single point with band energies (10 atoms, 60 k-points, with a search for the band edges over many further k-points): 36 s on 16 vCPUs (AMD EPYC)."]}}